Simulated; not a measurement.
{"formula": "WMo3", "space_group": "Immm", "property": "surface energy and work function", "of": {"face": "(1 0 1)", "terminations": ["Mo, with W at 0.74 Å beneath it as cut", "Mo, with Mo at 0.74 Å and W at 1.49 Å beneath it as cut"]}, "method": {"name": "r²SCAN on a slab", "program": "dft", "known_error": "In our r²SCAN tests, work functions were 0.2 eV too low on average and up to 0.7 (37 faces of 16 crystals), and five elements' mean surface energies within 21% of measurement; compounds' are untested."}, "notes": ["The surface stress is rough: in our test on one face of a metal, it went from 0.8 to 1.9 N/m with the mesh and the thickness.", "The cut breaks 42.6 Mo–Mo (2.73 to 3.16 Å), 18.9 W–Mo (2.73 Å) and 4.7 W–W (3.16 Å) bonds per nm², for the two new faces together.", "The slab's two sides differ, so its energy and stress are their means, and any pair of numbers is in the order of the terminations.", "The slab is bare and stoichiometric. A learned potential (PET-OMat) chose its cut and starting positions, from which r²SCAN relaxed it, with its middle held. A reconstruction may have been missed, and no other thickness was tried.", "The values leave out spin–orbit coupling."], "values": {"mean_surface_energy_J_per_m2": 3.5, "work_function_eV": [3.87, 3.76], "mean_tensile_surface_stress_averaged_over_directions_N_per_m": 3.4, "outer_atoms_move_out_from_slab_middle_A": [{"Mo": -0.19}, {"Mo": -0.18}]}, "structure": {"cell": {"a": 3.155, "b": 4.463, "c": 8.927}, "sites": [["W", "2a", 0, 0, 0], ["Mo", "2c", 0.5, 0.5, 0], ["Mo", "4j", 0.5, 0, 0.25]], "relaxed_in": "r²SCAN", "starting_structure": "a calculated one from the Alexandria database", "slab": {"atoms": 20, "thickness_A": 14.9, "surface_cell": {"a": 4.46, "b": 5.23, "gamma": 115.2}}}, "ground_state": {"method": "r²SCAN", "program": "dft", "energy_above_hull_meV_per_atom": 2, "magnetic_order": "none"}, "notes_on_the_results": {"notes": ["Another cut of this face gives 3.54 J/m², as the mean of its two sides."]}, "run_times": {"this_property": ["The learned potential PET-OMat, first guess at the structure, which DFT may not use (4 atoms): 11 s on 4 vCPUs (AMD EPYC).", "The learned potential PET-OMat, screening and relaxations of candidate slabs, 4 runs (at most 112 atoms): from 24 s (1 face) to 98 s (13 faces) on 16 vCPUs (AMD EPYC), summing to 3.0 min.", "r²SCAN relaxation in a fixed cell, 5 runs (cell with vacuum): from 17 s (12 atoms, 108 k-points, 5 steps) to 70 s (32 atoms, 42 k-points, 6 steps) on 16 vCPUs (AMD EPYC), summing to 3.6 min.", "r²SCAN single point, 6 runs: from 23 s (12 atoms, 234 k-points, cell with vacuum) to 60 s (32 atoms, 99 k-points, cell with vacuum) on 16 vCPUs (AMD EPYC), summing to 3.8 min.", "r²SCAN single point, 3 runs (4 atoms): from 42 s (3,718 k-points) to 65 s (3,510 k-points) on 4 vCPUs, summing to 2.8 min.", "Together these used 3.0 vCPU-hours.", "These runs were for 5 cuts of its faces together."]}}